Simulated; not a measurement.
{"formula": "Cs2AgBiBr6", "space_group": "Fm-3m", "property": "the elastic constants, and the bulk, shear and Young's moduli", "method": {"name": "small strains, starting from the crystal as relaxed in r²SCAN", "program": "VASP 6.6.1", "run_in": "r²SCAN", "as_run": ["VASP strained the relaxed crystal, in r²SCAN."], "in_general": "The cell is strained slightly along each independent direction, its atoms are relaxed, and the elastic constants are read from the stresses, in the ground state's own method and magnetic order. The moduli are Hill's means for a dense polycrystal at 0 K. They say how a perfect crystal gives at first, and nothing of when it yields or breaks. Our DFT code, VASP or ABINIT gives the forces and stresses, and our own scripts fit the constants to them. Outside our DFT code they also relax the atoms, and they correct VASP's stress for its cutoff."}, "notes": ["VASP strained the relaxed crystal, in r²SCAN."], "values": {"bulk_modulus_in_GPa": 25, "shear_modulus_in_GPa": 10, "Young's_modulus_in_GPa": 25}, "structure": {"cell": {"a": 11.341}, "sites": [["Cs", "8c", 0.25, 0.25, 0.25], ["Ag", "4a", 0, 0, 0], ["Bi", "4b", 0.5, 0.5, 0.5], ["Br", "24e", 0.2481, 0, 0]], "relaxed_in": "r²SCAN", "starting_structure": "a calculated one from the Materials Project"}, "notes_on_the_results": {"notes": ["Elastic constants in GPa (atoms relaxed under strains of about 1%): C₁₁ = 41.3, C₁₂ = 16.5, C₄₄ = 8.0.", "A polycrystal, by Hill's mean: bulk modulus 24.7 GPa, shear modulus 9.5 GPa, Young's modulus 25.3 GPa, Poisson's ratio 0.33."]}, "run_times": {"this_calculation": ["The learned potential PET-OMat, finite-difference Hessian to precondition DFT's relaxation, 3 runs (10 atoms): 9 to 10 s each on 4 vCPUs (AMD EPYC), summing to 29 s.", "VASP, r²SCAN relaxation in a fixed cell for the elastic constants, 2 runs (10 atoms, 4×4×4 k-mesh): 3.5 min (2 steps) and 5.8 min (3 steps) on 16 vCPUs (AMD EPYC).", "VASP, r²SCAN relaxation in a fixed cell for the elastic constants (10 atoms, 4×4×4 k-mesh, 1 step): 3.2 min on 4 vCPUs (AMD EPYC).", "Together these used 2.7 vCPU-hours."]}}